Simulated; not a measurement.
{"material": "amorphous Ti₀.₆Ta₀.₄O₂.₂ on Si", "family": "amorphous insulators on silicon, germanium and other cubic channels", "design": {"channel": "Si", "host": "Ti", "guest": "Ta", "share": 0.4, "nitrogen": 0}, "what": "one periodic stack of amorphous Ti₀.₆Ta₀.₄O₂.₂ and Si(001), with two interfaces", "formula": "Ta14Ti21O93Si88", "method": "A stack is periodic, with two abrupt interfaces on Si(001), and has no native oxide, interlayer, hydrogen or fixed charge. The insulator has just enough extra anions to take the electrons of the faces' cut bonds. The insulator was melted and quenched between the faces by the learned potential PET-MAD, with every mass set to 25 u, under restraints that keep the channel whole, its back bonds free of anions, the anions apart and the film unpolarised. Then r²SCAN relaxed it for up to about eight steps at one k-point, with the channel's inner planes held, and lined up the two sides by the potentials at their atoms. The insulator's edges are medians over 6 cells of the glass alone, which PET-MAD quenched and r²SCAN relaxed. They are from PBE0 with 1/ε∞ of exact exchange, in one snapshot of PET-MAD's zero-point and 300 K vibrations. The channel's edges are HSE06's at r²SCAN's lattice, with the valence edge raised as spin–orbit coupling raises r²SCAN's. The code is our DFT code, but for the channel's lattice and spin–orbit shift and the glass's ε∞, which are VASP's.", "check_against_measurements": {"summary": "This method failed its check, against internal photoemission from one group on 12 channels and photoemission from seven groups on silicon. Between channels, a change in the insulator's conduction edge over the channel's valence edge was 0.68 eV off (root mean square), where 0.5 was allowed and predicting no change gives 0.70. A change of insulator was 0.69 eV off for electrons, against 0.64, and 0.87 for holes, against 0.92. Without silica, both were about twice as far off as predicting no change. Against internal photoemission, the conduction edges of insulators other than silica lay 0.5 eV too low on silicon, on average, and 0.5 eV too high on germanium. Barriers for holes were 0.7 eV too high on average, and Al₂O₃'s and HfO₂'s on silicon 0.9 to 2.3 eV too high. Nine of the alloy channels weren't compared, SiGe among them. The channel's gap, which the barrier for electrons subtracts, is unchecked, as are the density, the permittivity and the bonds.", "properties": {}}, "caveats": ["The potential feels no long-range field, and it sets where the ions near the interface end up, and so the interface's dipole. Melting eight pairs again in r²SCAN moved their mean barriers by up to 0.7 eV, and the standard errors leave that out.", "A stack has a gap if r²SCAN gives it over 0.3 eV at its one k-point. The others are averaged in, and the mean is unsound if they are the majority.", "By our own rule, a cell is partly crystallised if its cations' strongest Bragg peak is over half a perfect crystal's. Glassy ones have 0.15 to 0.4 of it, and some lie between.", "The hybrid's gaps of these glasses can miss those of real films by about 2 eV either way. Silica's is 9.9 eV against a measured 8.9 (Afanas'ev and Stesmans, 2000)."], "against_photoemission": "This very pair wasn't compared. In the check's TiO₂ on Si, the barrier for holes is 1.13 eV above one group's measured value. This design may miss by another amount.", "this_stack": {"electron_barrier_ev": null, "hole_barrier_ev": null, "r2scan_gap_at_one_k_point_ev": 0.142}, "mean_of_all_stacks": {"electron_barrier_ev": null, "hole_barrier_ev": null, "percent_with_a_gap": 40.0}, "partly_crystallised": false, "strongest_bragg_peak_of_the_cations": 0.282, "mean_atom_of_the_channel_faces": {"bonds_to_insulator_anions": 2.0, "bonds_to_insulator_cations": 0.0, "bonds_along_the_face": 0.0, "share_with_under_four_bonds": 0.0}, "largest_force_left_ev_angstrom": 0.093, "quench_ps": 13.8, "structure_from_learned_potential": {"lattice_angstrom": [[10.88, 0.0, 0.0], [0.0, 10.88, 0.0], [0.0, 0.0, 31.969]], "sites_fractional": [["Si", 0.9773, 0.9776, 0.4269], ["Si", 0.2713, 0.2874, 0.4271], ["Si", 0.0193, 0.5197, 0.4307], ["Si", 0.2195, 0.7261, 0.4205], ["Si", 0.5318, 0.0305, 0.4247], ["Si", 0.7277, 0.2416, 0.4247], ["Si", 0.4798, 0.4872, 0.4249], ["Si", 0.7666, 0.7756, 0.4329], ["Si", 0.1241, 0.3825, 0.384], ["Si", 0.374, 0.1316, 0.3863], ["Si", 0.1154, 0.8744, 0.3815], ["Si", 0.3723, 0.6252, 0.3816], ["Si", 0.6189, 0.3773, 0.3817], ["Si", 0.8741, 0.1275, 0.3852], ["Si", 0.6312, 0.8783, 0.3846], ["Si", 0.8705, 0.6262, 0.3887], ["Si", 0.0012, 0.2509, 0.3422], ["Si", 0.2503, 0.0019, 0.3424], ["Si", 0.9928, 0.7451, 0.3408], ["Si", 0.2489, 0.5003, 0.3394], ["Si", 0.4969, 0.2492, 0.3401], ["Si", 0.7531, 0.0018, 0.3407], ["Si", 0.5022, 0.7533, 0.3418], ["Si", 0.7507, 0.5027, 0.3423], ["Si", 0.125, 0.125, 0.2978], ["Si", 0.375, 0.375, 0.2978], ["Si", 0.125, 0.625, 0.2978], ["Si", 0.375, 0.875, 0.2978], ["Si", 0.625, 0.125, 0.2978], ["Si", 0.875, 0.375, 0.2978], ["Si", 0.625, 0.625, 0.2978], ["Si", 0.875, 0.875, 0.2978], ["Si", 0.0, 0.0, 0.2552], ["Si", 0.25, 0.25, 0.2552], ["Si", 0.0, 0.5, 0.2552], ["Si", 0.25, 0.75, 0.2552], ["Si", 0.5, 0.0, 0.2552], ["Si", 0.75, 0.25, 0.2552], ["Si", 0.5, 0.5, 0.2552], ["Si", 0.75, 0.75, 0.2552], ["Si", 0.125, 0.375, 0.2127], ["Si", 0.375, 0.125, 0.2127], ["Si", 0.125, 0.875, 0.2127], ["Si", 0.375, 0.625, 0.2127], ["Si", 0.625, 0.375, 0.2127], ["Si", 0.875, 0.125, 0.2127], ["Si", 0.625, 0.875, 0.2127], ["Si", 0.875, 0.625, 0.2127], ["Si", 0.0, 0.25, 0.1702], ["Si", 0.25, 0.0, 0.1702], ["Si", 0.0, 0.75, 0.1702], ["Si", 0.25, 0.5, 0.1702], ["Si", 0.5, 0.25, 0.1702], ["Si", 0.75, 0.0, 0.1702], ["Si", 0.5, 0.75, 0.1702], ["Si", 0.75, 0.5, 0.1702], ["Si", 0.125, 0.125, 0.1276], ["Si", 0.375, 0.375, 0.1276], ["Si", 0.125, 0.625, 0.1276], ["Si", 0.375, 0.875, 0.1276], ["Si", 0.625, 0.125, 0.1276], ["Si", 0.875, 0.375, 0.1276], ["Si", 0.625, 0.625, 0.1276], ["Si", 0.875, 0.875, 0.1276], ["Si", 0.0061, 0.9986, 0.0836], ["Si", 0.2489, 0.2511, 0.0867], ["Si", 0.0026, 0.497, 0.0857], ["Si", 0.2541, 0.7492, 0.083], ["Si", 0.5028, 0.9977, 0.0848], ["Si", 0.7554, 0.2459, 0.0827], ["Si", 0.5035, 0.4974, 0.084], ["Si", 0.7457, 0.7536, 0.0886], ["Si", 0.1291, 0.3751, 0.0426], ["Si", 0.3771, 0.1281, 0.0461], ["Si", 0.1374, 0.8792, 0.0392], ["Si", 0.3806, 0.6238, 0.0402], ["Si", 0.6338, 0.3748, 0.0404], ["Si", 0.8852, 0.1226, 0.0388], ["Si", 0.6302, 0.8726, 0.0428], ["Si", 0.8724, 0.6297, 0.0503], ["Si", 0.0383, 0.2287, 0.9979], ["Si", 0.2526, 0.0267, 0.997], ["Si", 0.9803, 0.7628, 0.008], ["Si", 0.2711, 0.4783, 0.9992], ["Si", 0.478, 0.2702, 0.0035], ["Si", 0.7789, 0.9686, 0.0004], ["Si", 0.5349, 0.7241, 1.0], ["Si", 0.7476, 0.5258, 0.003], ["O", 0.1717, 0.088, 0.812], ["O", 0.293, 0.0369, 0.5101], ["O", 0.6235, 0.6746, 0.5803], ["O", 0.1246, 0.6254, 0.4404], ["Ta", 0.6089, 0.6272, 0.5145], ["O", 0.4304, 0.4863, 0.7393], ["O", 0.4783, 0.2657, 0.6984], ["O", 0.2603, 0.8405, 0.5484], ["Ta", 0.7519, 0.1169, 0.9085], ["O", 0.6304, 0.135, 0.4402], ["O", 0.8015, 0.3081, 0.7794], ["O", 0.5854, 0.8349, 0.6669], ["O", 0.3292, 0.1596, 0.879], ["O", 0.3799, 0.6089, 0.6038], ["Ti", 0.1127, 0.4631, 0.8378], ["O", 0.9872, 0.7369, 0.9042], ["O", 0.7202, 0.8701, 0.7417], ["Ti", 0.529, 0.7001, 0.6227], ["Ti", 0.9375, 0.1077, 0.6613], ["Ta", 0.8895, 0.8231, 0.8705], ["Ti", 0.4503, 0.9292, 0.6621], ["O", 0.1317, 0.6798, 0.7095], ["Ta", 0.7799, 0.4706, 0.7539], ["O", 0.4836, 0.0735, 0.6355], ["Ti", 0.4073, 0.4394, 0.5773], ["O", 0.8599, 0.9778, 0.8925], ["O", 0.4798, 0.7892, 0.7514], ["O", 0.5461, 0.5205, 0.8313], ["O", 0.9835, 0.0938, 0.7733], ["O", 0.2329, 0.7669, 0.9435], ["O", 0.7454, 0.4635, 0.8907], ["O", 0.0439, 0.3102, 0.8049], ["O", 0.27, 0.4051, 0.8268], ["Ta", 0.3694, 0.8781, 0.5008], ["O", 0.6742, 0.4026, 0.7124], ["Ti", 0.9339, 0.2183, 0.5756], ["O", 0.1282, 0.4674, 0.6386], ["O", 0.2172, 0.5154, 0.9538], ["O", 0.7478, 0.5206, 0.5223], ["Ti", 0.8807, 0.2047, 0.8136], ["O", 0.3777, 0.3755, 0.9913], ["O", 0.8155, 0.251, 0.5393], ["Ta", 0.1223, 0.2212, 0.7598], ["O", 0.2887, 0.2116, 0.7525], ["O", 0.1433, 0.1258, 0.9859], ["Ta", 0.0781, 0.9398, 0.7814], ["O", 0.7175, 0.0157, 0.9568], ["O", 0.1907, 0.9831, 0.7339], ["O", 0.4128, 0.0301, 0.7935], ["O", 0.4703, 0.4102, 0.6387], ["O", 0.3334, 0.6262, 0.8006], ["O", 0.9724, 0.4001, 0.5603], ["O", 0.067, 0.1558, 0.5483], ["O", 0.8227, 0.085, 0.7012], ["Ti", 0.3605, 0.9055, 0.7492], ["O", 0.1571, 0.7947, 0.6351], ["Ti", 0.6172, 0.7505, 0.7225], ["O", 0.4871, 0.3019, 0.7913], ["O", 0.1453, 0.3931, 0.7266], ["O", 0.2006, 0.2468, 0.4695], ["Ta", 0.8792, 0.3755, 0.9193], ["Ti", 0.2711, 0.7226, 0.8413], ["O", 0.9752, 0.4659, 0.4751], ["O", 0.3779, 0.3862, 0.4413], ["O", 0.9902, 0.8509, 0.8236], ["O", 0.5983, 0.1358, 0.8869], ["Ta", 0.2534, 0.7351, 0.5926], ["O", 0.0035, 0.8534, 0.7385], ["O", 0.1699, 0.6116, 0.8688], ["O", 0.2801, 0.795, 0.4612], ["Ti", 0.1515, 0.1178, 0.5012], ["O", 0.8812, 0.8624, 0.9881], ["Ti", 0.7658, 0.028, 0.7507], ["O", 0.6825, 0.6185, 0.7487], ["Ta", 0.4682, 0.1772, 0.7513], ["Ta", 0.3081, 0.0221, 0.8428], ["O", 0.0008, 0.2925, 0.9542], ["Ti", 0.5265, 0.4546, 0.6936], ["Ti", 0.1326, 0.6465, 0.9305], ["O", 0.3976, 0.7195, 0.8769], ["O", 0.8699, 0.0955, 0.6099], ["O", 0.4862, 0.961, 0.4667], ["O", 0.8049, 0.5291, 0.8106], ["O", 0.4864, 0.7859, 0.9571], ["O", 0.9943, 0.2659, 0.6351], ["O", 0.5017, 0.1966, 0.9604], ["O", 0.2416, 0.8542, 0.7953], ["O", 0.075, 0.5634, 0.7936], ["O", 0.7806, 0.322, 0.4626], ["Ti", 0.3719, 0.8335, 0.9188], ["O", 0.861, 0.2292, 0.8725], ["O", 0.4281, 0.2664, 0.5816], ["Ti", 0.1206, 0.3238, 0.6671], ["O", 0.5436, 0.5605, 0.4631], ["O", 0.4083, 0.8317, 0.6157], ["O", 0.4364, 0.0222, 0.7148], ["O", 0.1274, 0.6366, 0.5696], ["O", 0.0502, 0.0287, 0.4675], ["O", 0.0507, 0.1989, 0.7061], ["Ti", 0.1075, 0.4751, 0.5806], ["Ti", 0.7, 0.566, 0.851], ["O", 0.9199, 0.5119, 0.7246], ["O", 0.6408, 0.6228, 0.9872], ["O", 0.0079, 0.4384, 0.8834], ["O", 0.254, 0.2324, 0.6507], ["O", 0.4484, 0.9604, 0.8846], ["O", 0.7677, 0.2508, 0.9439], ["O", 0.5629, 0.6129, 0.6743], ["O", 0.8375, 0.4805, 0.9655], ["O", 0.3364, 0.0002, 0.9545], ["O", 0.4859, 0.7639, 0.5204], ["Ta", 0.4204, 0.2329, 0.6383], ["O", 0.6282, 0.1165, 0.7526], ["Ti", 0.081, 0.5481, 0.7376], ["Ti", 0.4462, 0.1069, 0.9158], ["Ti", 0.8503, 0.3965, 0.5091], ["O", 0.8744, 0.878, 0.4431], ["O", 0.7466, 0.7292, 0.8639], ["O", 0.5021, 0.4971, 0.5386], ["O", 0.2499, 0.4201, 0.5598], ["Ta", 0.4132, 0.4684, 0.7987], ["O", 0.0341, 0.66, 0.9769], ["Ta", 0.1325, 0.8534, 0.6918], ["O", 0.7917, 0.067, 0.8095], ["O", 0.233, 0.8893, 0.8712], ["O", 0.7096, 0.7326, 0.4776], ["O", 0.3155, 0.8449, 0.6928], ["O", 0.0375, 0.9739, 0.665]]}, "structure_after_r2scan": {"lattice_angstrom": [[10.88, 0.0, 0.0], [0.0, 10.88, 0.0], [0.0, 0.0, 31.969]], "sites_fractional": [["Si", 0.978, 0.9738, 0.4251], ["Si", 0.272, 0.2829, 0.4256], ["Si", 0.0208, 0.5182, 0.429], ["Si", 0.2198, 0.7238, 0.4186], ["Si", 0.5324, 0.029, 0.4234], ["Si", 0.7276, 0.239, 0.4229], ["Si", 0.4791, 0.4824, 0.4229], ["Si", 0.7675, 0.7739, 0.4308], ["Si", 0.1244, 0.3796, 0.3837], ["Si", 0.374, 0.1284, 0.3857], ["Si", 0.1161, 0.8724, 0.3804], ["Si", 0.3735, 0.6238, 0.381], ["Si", 0.6197, 0.3754, 0.3807], ["Si", 0.8757, 0.1261, 0.385], ["Si", 0.6307, 0.8768, 0.3839], ["Si", 0.8707, 0.6239, 0.3883], ["Si", 0.001, 0.25, 0.3416], ["Si", 0.2501, 0.0008, 0.3416], ["Si", 0.9921, 0.7435, 0.3402], ["Si", 0.2486, 0.4991, 0.3391], ["Si", 0.4961, 0.2479, 0.3396], ["Si", 0.7532, 0.0013, 0.3403], ["Si", 0.5021, 0.7526, 0.3411], ["Si", 0.7506, 0.502, 0.3415], ["Si", 0.125, 0.125, 0.2978], ["Si", 0.375, 0.375, 0.2978], ["Si", 0.125, 0.625, 0.2978], ["Si", 0.375, 0.875, 0.2978], ["Si", 0.625, 0.125, 0.2978], ["Si", 0.875, 0.375, 0.2978], ["Si", 0.625, 0.625, 0.2978], ["Si", 0.875, 0.875, 0.2978], ["Si", 0.0, 0.0, 0.2552], ["Si", 0.25, 0.25, 0.2552], ["Si", 0.0, 0.5, 0.2552], ["Si", 0.25, 0.75, 0.2552], ["Si", 0.5, 0.0, 0.2552], ["Si", 0.75, 0.25, 0.2552], ["Si", 0.5, 0.5, 0.2552], ["Si", 0.75, 0.75, 0.2552], ["Si", 0.125, 0.375, 0.2127], ["Si", 0.375, 0.125, 0.2127], ["Si", 0.125, 0.875, 0.2127], ["Si", 0.375, 0.625, 0.2127], ["Si", 0.625, 0.375, 0.2127], ["Si", 0.875, 0.125, 0.2127], ["Si", 0.625, 0.875, 0.2127], ["Si", 0.875, 0.625, 0.2127], ["Si", 0.0, 0.25, 0.1702], ["Si", 0.25, 0.0, 0.1702], ["Si", 0.0, 0.75, 0.1702], ["Si", 0.25, 0.5, 0.1702], ["Si", 0.5, 0.25, 0.1702], ["Si", 0.75, 0.0, 0.1702], ["Si", 0.5, 0.75, 0.1702], ["Si", 0.75, 0.5, 0.1702], ["Si", 0.125, 0.125, 0.1276], ["Si", 0.375, 0.375, 0.1276], ["Si", 0.125, 0.625, 0.1276], ["Si", 0.375, 0.875, 0.1276], ["Si", 0.625, 0.125, 0.1276], ["Si", 0.875, 0.375, 0.1276], ["Si", 0.625, 0.625, 0.1276], ["Si", 0.875, 0.875, 0.1276], ["Si", 0.0051, 0.9996, 0.0836], ["Si", 0.2474, 0.2521, 0.0862], ["Si", 0.001, 0.498, 0.0855], ["Si", 0.2529, 0.75, 0.083], ["Si", 0.5008, 0.9992, 0.0848], ["Si", 0.7535, 0.2477, 0.0826], ["Si", 0.5023, 0.4976, 0.0837], ["Si", 0.7446, 0.7537, 0.0884], ["Si", 0.1259, 0.3755, 0.0417], ["Si", 0.375, 0.1287, 0.045], ["Si", 0.1349, 0.8794, 0.0389], ["Si", 0.3774, 0.6231, 0.0398], ["Si", 0.6309, 0.3746, 0.039], ["Si", 0.8824, 0.1234, 0.0388], ["Si", 0.626, 0.8724, 0.0426], ["Si", 0.8699, 0.6291, 0.0494], ["Si", 0.0349, 0.2277, 0.9977], ["Si", 0.2466, 0.0286, 0.9971], ["Si", 0.9753, 0.7664, 0.008], ["Si", 0.2685, 0.478, 0.9986], ["Si", 0.4729, 0.2721, 0.0023], ["Si", 0.7759, 0.9686, 0.0017], ["Si", 0.5312, 0.7232, 0.0001], ["Si", 0.7424, 0.5283, 0.0021], ["O", 0.1591, 0.0758, 0.809], ["O", 0.2935, 0.0299, 0.5106], ["O", 0.6212, 0.6697, 0.5805], ["O", 0.1254, 0.6243, 0.4392], ["Ta", 0.6102, 0.622, 0.5119], ["O", 0.4177, 0.4783, 0.7383], ["O", 0.4711, 0.2569, 0.6981], ["O", 0.2577, 0.8251, 0.5453], ["Ta", 0.7406, 0.1117, 0.9091], ["O", 0.6301, 0.1337, 0.4391], ["O", 0.7901, 0.3018, 0.7788], ["O", 0.5801, 0.8297, 0.6666], ["O", 0.3173, 0.1591, 0.8777], ["O", 0.3787, 0.6017, 0.602], ["Ti", 0.1052, 0.4577, 0.8366], ["O", 0.9755, 0.7237, 0.9002], ["O", 0.7171, 0.8629, 0.7406], ["Ti", 0.5247, 0.6937, 0.622], ["Ti", 0.9277, 0.095, 0.6591], ["Ta", 0.8735, 0.8162, 0.8701], ["Ti", 0.4441, 0.9221, 0.6615], ["O", 0.1226, 0.6643, 0.705], ["Ta", 0.7716, 0.4635, 0.7532], ["O", 0.4825, 0.0642, 0.6347], ["Ti", 0.4105, 0.4307, 0.5766], ["O", 0.8458, 0.9721, 0.8917], ["O", 0.4728, 0.7846, 0.7498], ["O", 0.5399, 0.5107, 0.829], ["O", 0.9689, 0.0777, 0.7709], ["O", 0.2216, 0.7674, 0.9407], ["O", 0.7388, 0.4588, 0.888], ["O", 0.0337, 0.2975, 0.8019], ["O", 0.261, 0.3959, 0.8251], ["Ta", 0.3723, 0.8735, 0.4991], ["O", 0.6667, 0.396, 0.7107], ["Ti", 0.9315, 0.2069, 0.5733], ["O", 0.1248, 0.451, 0.6379], ["O", 0.2103, 0.516, 0.9533], ["O", 0.7497, 0.5169, 0.5213], ["Ti", 0.8703, 0.1991, 0.8137], ["O", 0.3748, 0.377, 0.9877], ["O", 0.8169, 0.2434, 0.5366], ["Ta", 0.1112, 0.203, 0.7586], ["O", 0.2782, 0.2025, 0.7509], ["O", 0.1392, 0.1265, 0.9831], ["Ta", 0.0652, 0.9239, 0.7802], ["O", 0.7105, 0.0179, 0.9583], ["O", 0.178, 0.9725, 0.7317], ["O", 0.3999, 0.0219, 0.7923], ["O", 0.4641, 0.4044, 0.6391], ["O", 0.3288, 0.6198, 0.8004], ["O", 0.9739, 0.3893, 0.559], ["O", 0.0664, 0.1461, 0.5474], ["O", 0.8103, 0.0794, 0.699], ["Ti", 0.3474, 0.8954, 0.748], ["O", 0.1523, 0.7899, 0.6322], ["Ti", 0.6107, 0.7449, 0.7219], ["O", 0.4775, 0.2926, 0.7901], ["O", 0.1347, 0.3795, 0.7239], ["O", 0.2021, 0.2399, 0.4684], ["Ta", 0.8709, 0.372, 0.9195], ["Ti", 0.2645, 0.7168, 0.8409], ["O", 0.9767, 0.4621, 0.4736], ["O", 0.3777, 0.3824, 0.44], ["O", 0.9679, 0.8455, 0.8216], ["O", 0.5887, 0.1269, 0.886], ["Ta", 0.2506, 0.7261, 0.5907], ["O", 0.9964, 0.8353, 0.7367], ["O", 0.1631, 0.6031, 0.867], ["O", 0.284, 0.7945, 0.4586], ["Ti", 0.1534, 0.1108, 0.5001], ["O", 0.8772, 0.8643, 0.9865], ["Ti", 0.7597, 0.0222, 0.7494], ["O", 0.6702, 0.61, 0.7479], ["Ta", 0.4581, 0.1679, 0.7507], ["Ta", 0.2987, 0.0206, 0.8425], ["O", 0.9928, 0.2911, 0.9536], ["Ti", 0.5191, 0.4505, 0.6935], ["Ti", 0.1221, 0.6428, 0.93], ["O", 0.39, 0.7203, 0.876], ["O", 0.8614, 0.0849, 0.6078], ["O", 0.4872, 0.9584, 0.4656], ["O", 0.801, 0.5271, 0.8088], ["O", 0.478, 0.7846, 0.9569], ["O", 0.9911, 0.2501, 0.6329], ["O", 0.4947, 0.1967, 0.9586], ["O", 0.2284, 0.8389, 0.7919], ["O", 0.0692, 0.5519, 0.7903], ["O", 0.779, 0.3215, 0.461], ["Ti", 0.3636, 0.8328, 0.9198], ["O", 0.8515, 0.2219, 0.8717], ["O", 0.4392, 0.2596, 0.5818], ["Ti", 0.1165, 0.3066, 0.6659], ["O", 0.5446, 0.5526, 0.4621], ["O", 0.4029, 0.8244, 0.615], ["O", 0.4202, 0.0153, 0.7132], ["O", 0.1264, 0.6225, 0.5693], ["O", 0.0529, 0.0239, 0.4659], ["O", 0.0426, 0.1837, 0.7041], ["Ti", 0.109, 0.4612, 0.5801], ["Ti", 0.692, 0.5607, 0.8491], ["O", 0.909, 0.5021, 0.7223], ["O", 0.6373, 0.6248, 0.9846], ["O", 0.9981, 0.4281, 0.8799], ["O", 0.2515, 0.2187, 0.6473], ["O", 0.4342, 0.9594, 0.8831], ["O", 0.7559, 0.253, 0.9421], ["O", 0.5563, 0.6079, 0.6741], ["O", 0.8298, 0.4836, 0.963], ["O", 0.3271, 0.9987, 0.9532], ["O", 0.4875, 0.7565, 0.5186], ["Ta", 0.4194, 0.2243, 0.6381], ["O", 0.6167, 0.103, 0.7505], ["Ti", 0.0717, 0.5342, 0.7345], ["Ti", 0.4347, 0.107, 0.9155], ["Ti", 0.8519, 0.3927, 0.5069], ["O", 0.8744, 0.876, 0.4419], ["O", 0.7303, 0.7254, 0.8616], ["O", 0.5028, 0.4909, 0.5378], ["O", 0.2526, 0.4055, 0.56], ["Ta", 0.404, 0.461, 0.7976], ["O", 0.0256, 0.6657, 0.9749], ["Ta", 0.1237, 0.8397, 0.6897], ["O", 0.7793, 0.0642, 0.8082], ["O", 0.22, 0.8863, 0.8674], ["O", 0.7095, 0.7275, 0.4755], ["O", 0.3067, 0.8334, 0.6916], ["O", 0.0233, 0.9587, 0.6636]]}, "definitions": "The barrier for holes is the channel's valence edge less the insulator's, and that for electrons is the insulator's conduction edge less the channel's. By our own rule, the glass's valence edge passes over one filled level for every 20 anions, which in oxides usually puts it 0.2 to 0.7 eV under the highest, and with nitrogen can put it further. Its conduction edge passes over up to as many empty levels that are spread over fewer than ten atoms.", "notes_on_the_results": {"why_null": "Most of this design's stacks have no gap, so charge can cross their interfaces and pin the line-up. The mean barriers are left null, as are those of each stack with no gap."}, "run_times": ["r²SCAN and HSE06 on the channel's crystal in our DFT code (8 atoms): 26 s on 16 vCPUs (Intel Xeon).", "melt, quench and vibrations of the glass with PET-MAD, 6 runs (96 atoms): 2,387 to 5,076 s each on 4 vCPUs (AMD EPYC).", "r²SCAN relaxation of the glass in our DFT code, 6 runs (96 atoms): 138 to 1,057 s each on 16 vCPUs (AMD EPYC, Intel Xeon).", "levels of the glass in our DFT code, once with HSE06 and twice with dielectric-dependent PBE0, 6 runs (96 atoms): 223 to 655 s each on 16 vCPUs (AMD EPYC, Intel Xeon).", "melt and quench of the insulator on the channel with PET-MAD, 10 runs (216 atoms): 521 to 1,185 s each on 16 vCPUs (AMD EPYC, Intel Xeon).", "r²SCAN relaxation of the stack in our DFT code, 10 runs (216 atoms): 152 to 399 s each on 16 vCPUs (AMD EPYC, Intel Xeon)."]}